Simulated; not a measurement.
{"formula": "HfRh8Sb2", "space_group": "Immm", "property": "orbital make-up of the electronic states", "method": {"name": "r²SCAN, with Löwdin's projections of the states", "program": "our DFT code", "known_error": "In our tests on 61 crystals, our DFT code and VASP agreed within 0.05 eV on a centre and 1 point on a share nine times in ten, but another choice of orbitals often changes a share by 10 to 60% of itself, and typically moves a centre by 0.1 eV, or by 0.3 for an early metal's d and 0.7 for a metal's p."}, "notes": ["Our DFT code projects the states on free atoms' orbitals, made orthogonal by Löwdin's method, and our own script averages over energy, so counts and shares are approximate.", "A shell's centre is the mean energy of the middle 80% of its filled states, over all its element's atoms, and its marks are the means around their 10% and 90% points. Its count includes its share of the bonds, so a formally empty shell has one too.", "Energies are from the Fermi level, and states are counted down to −12 eV, or −17 for Hf 5d, Sb 5s and Sb 5p. A shell may have gaps between its marks, so its centre is a mean and needn't be a level. Weight in a distant band can pull a mark far out, and the centre too.", "Densities of states are of both spins, and are converged to about 5%, except beside narrow peaks and in dips. Those at the Fermi level are averaged over about 0.1 eV, so beside a steep edge they take in its tail.", "The rest of the states lies in shells that aren't named, such as most elements' outer s, or in no orbital, as between the atoms. Most metals' empty p shells aren't projected on, so their neighbours' counts and shares take in part of that weight.", "These states are calculated without spin–orbit coupling, which would split Hf 5d and Sb 5p."], "values": {"filled_shells": {"Hf 5d": {"electrons_per_atom": 2.8, "centre_eV": -2.92, "lower_mark_eV": -5.0, "upper_mark_eV": -0.9}, "Rh 4d": {"electrons_per_atom": 8.3, "centre_eV": -2.56, "lower_mark_eV": -4.9, "upper_mark_eV": -0.8}, "Sb 5s": {"electrons_per_atom": 1.5, "centre_eV": -10.64, "lower_mark_eV": -11.4, "upper_mark_eV": -5.1}, "Sb 5p": {"electrons_per_atom": 3.2, "centre_eV": -4.65, "lower_mark_eV": -6.2, "upper_mark_eV": -1.3}}, "states_at_the_fermi_level_per_eV_per_atom": 0.68, "mean_states_per_eV_per_atom_in_ranges_from_the_fermi_level": {"−1.5 to 0 eV": 1.24, "−0.3 to 0 eV": 0.6, "0 to 0.3 eV": 0.85, "0 to 1.5 eV": 0.5}, "shares_at_the_fermi_level_percent": {"Rh 4d": 88, "Sb 5p": 5, "Hf 5d": 2, "the rest": 5}, "states_at_the_fermi_level_per_eV_per_atom_of_its_element": {"Hf 5d": 0.16, "Rh 4d": 0.82, "Sb 5s": 0.018, "Sb 5p": 0.17}}, "structure": {"cell": {"a": 4.018, "b": 7.172, "c": 12.204}, "sites": [["Hf", "2a", 0, 0, 0], ["Rh", "4h", 0, 0.2267, 0.5], ["Rh", "4j", 0.5, 0, 0.1521], ["Rh", "8l", 0, 0.2591, 0.1683], ["Sb", "4i", 0, 0, 0.3281]], "relaxed_in": "r²SCAN", "starting_structure": "a calculated one from the Alexandria database"}, "ground_state": {"method": "r²SCAN", "program": "our DFT code", "energy_above_hull_meV_per_atom": 55, "magnetic_order": "none"}, "notes_on_the_results": {"notes": ["Within 1.5 eV of the Fermi level the density of states, per eV and atom and averaged over about 0.1 eV, is highest (1.70) at −0.95 eV. Within 1.5 eV of the Fermi level it is lowest (0.28) at +1.05 eV."]}, "run_times": {"this_property": ["Our DFT code, r²SCAN single point with density of states (11 atoms, 9×9×9 k-mesh, 17×17×17 k-mesh for the density of states): 57 s on 16 vCPUs (AMD EPYC)."]}}